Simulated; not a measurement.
{"formula": "La8Ru3Ir2", "space_group": "C2/m", "property": "plasma frequency and Fermi velocity", "method": {"name": "r²SCAN", "program": "The DFT code and BoltzTraP2 26.3.1", "known_error": "In our tests on 28 metals, its plasma frequencies missed the measured ones by 13% in the median and were mostly too high, most of all in the magnets Fe and FeSn, at 1.7 and 2.6 times the measured."}, "notes": ["BoltzTraP2 interpolated the bands from 1061 irreducible k-points. The sums over the Fermi surface are at 300 K, without spin–orbit coupling. The plasma frequency is Drude's, unscreened. All electrons are taken to have one mean free path λ, which isn't calculated. Correlations that make electrons heavier are left out."], "caution": "The crystal's structure or ground state is in some doubt; see the notes after the results.", "structure": {"cell": {"a": 12.92, "b": 8.536, "c": 7.092, "beta": 90.26}, "sites": [["La", "4i", 0.1115, 0, 0.3288], ["La", "4i", 0.3838, 0, 0.6599], ["La", "8j", 0.1285, 0.2492, 0.834], ["Ru", "2a", 0, 0, 0], ["Ru", "4h", 0, 0.2686, 0.5], ["Ir", "4i", 0.2467, 0, 0.9952]], "relaxed_in": "r²SCAN", "starting_structure": "a calculated one from the Alexandria database"}, "values": {"plasma_frequency_eV": 1.93, "rms_fermi_velocity_1e5_m_per_s": 3.69, "resistivity_times_mean_free_path_1e-16_ohm_m2": 52.4, "lowest_plasma_frequency_eV": 1.79, "highest_plasma_frequency_eV": 2.02, "resistivity_times_mean_free_path_along_best_axis_1e-16_ohm_m2": 48.5, "resistivity_times_mean_free_path_along_worst_axis_1e-16_ohm_m2": 57.0}, "ground_state": {"method": "r²SCAN", "program": "dft", "energy_above_hull_meV_per_atom": 36, "magnetic_order": "none"}, "notes_on_the_results": {"notes": ["The plasma frequency is 2.02 eV along b, 1.97 at 29° from c and 1.79 along [101], with a root mean square of 1.93. On their own k-mesh, these sums have 0.31 states per eV and atom at the Fermi level.", "The resistivity times λ is 48.5 × 10⁻¹⁶ Ω m² along b, 52.5 at 28° from [10−1] and 57.0 at 4° from [101], with a harmonic mean of 52.4.", "The remaining notes are on the crystal's structure and ground state.", "Started from a learned potential's guess instead, DFT relaxes the crystal into another form, with space group C2/m and 29.89 Å³ per atom, which is 9 meV per atom lower.", "Another structure of this formula, one from Alexandria in space group C2/m too but with its atoms arranged differently, lies 8 meV per atom below the crystal."]}, "run_times": {"this_property": ["r²SCAN single point with band energies, 7 runs (13 atoms, 120 k-points): from 20 s (bands at 60 k-points) to 1.9 min (bands at 320 k-points) on 16 vCPUs (AMD EPYC), summing to 7.6 min.", "BoltzTraP2, band interpolation and Boltzmann transport, 4 runs (13 atoms, 7 bands): from 3 s (163 irreducible k-points) to 6 s (1,061 irreducible k-points) on 4 vCPUs (AMD EPYC), summing to 16 s.", "Together these used 2.0 vCPU-hours."]}}